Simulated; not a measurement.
{"formula": "KNO3", "space_group": "Pnma", "property": "orbital make-up of the electronic states", "method": {"name": "r²SCAN, with Löwdin's projections of the states", "program": "our DFT code", "known_error": "In our tests on 61 crystals, our DFT code and VASP agreed within 0.05 eV on a centre and 1 point on a share nine times in ten, but another choice of orbitals often changes a share by 10 to 60% of itself, and typically moves a centre by 0.1 eV, or by 0.3 for an early metal's d and 0.7 for a metal's p."}, "notes": ["Our DFT code projects the states on free atoms' orbitals, made orthogonal by Löwdin's method, and our own script averages over energy, so counts and shares are approximate.", "A shell's centre is the mean energy of the middle 80% of its filled states, over all its element's atoms, and its marks are the means around their 10% and 90% points. Its count includes its share of the bonds, so a formally empty shell has one too.", "What a shell has below the lowest energy that is counted, as in the 2s bands of N, O and F, is left out, so its count can be short.", "Energies are from the valence-band top, and states are counted down to −12 eV, or −17 for K 3p. A shell may have gaps between its marks, so its centre is a mean and needn't be a level. Weight in a distant band can pull a mark far out, and the centre too.", "The shares of the highest filled and the lowest empty state are means over any states that are degenerate with them. Those within 0.3 eV can differ, since a flatter band nearby can outweigh that state.", "The rest of the states lies in shells that aren't named, such as most elements' outer s, or in no orbital, as between the atoms. Most metals' empty p shells aren't projected on, so their neighbours' counts and shares take in part of that weight.", "The remaining notes are on the crystal's structure and ground state.", "The gap in r²SCAN is typically 20 to 30% too narrow, by our tests."], "values": {"filled_shells": {"K 3p": {"electrons_per_atom": 6.0, "centre_eV": -11.24, "lower_mark_eV": -11.4, "upper_mark_eV": -10.9}, "N 2p": {"electrons_per_atom": 1.8, "centre_eV": -7.65, "lower_mark_eV": -8.4, "upper_mark_eV": -7.2}, "O 2p": {"electrons_per_atom": 4.5, "centre_eV": -2.99, "lower_mark_eV": -8.1, "upper_mark_eV": -0.4}}, "shares_within_0.3_eV_of_the_valence_band_top_percent": {"O 2p": 99, "the rest": 1}, "shares_within_0.3_eV_of_the_conduction_band_bottom_percent": {"O 2p": 55, "N 2p": 36, "the rest": 9}, "shares_of_the_highest_filled_state_percent": {"O 2p": 100}, "shares_of_the_lowest_empty_state_percent": {"O 2p": 52, "N 2p": 35, "the rest": 13}}, "structure": {"cell": {"a": 6.226, "b": 5.421, "c": 9.198}, "sites": [["K", "4c", 0.2457, 0.25, 0.0836], ["N", "4c", 0.0915, 0.25, 0.7462], ["O", "4c", 0.095, 0.25, 0.6099], ["O", "8d", 0.0917, 0.0496, 0.8144]], "relaxed_in": "r²SCAN", "starting_structure": "a measured one from the Crystallography Open Database"}, "ground_state": {"method": "r²SCAN", "program": "our DFT code", "energy_above_hull_meV_per_atom": 0, "magnetic_order": "none"}, "notes_on_the_results": {"notes": ["The highest energy at which K 3p holds most of the states is −11.12 eV, and the next band begins 1.10 eV above that."]}, "run_times": {"this_property": ["Our DFT code, r²SCAN single point with density of states (20 atoms, 60 k-points, 540-point k-mesh for the density of states): 28 s on 16 vCPUs (AMD EPYC)."]}}